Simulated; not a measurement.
{"formula": "FePd2Au3", "space_group": "P-1", "property": "Mössbauer parameters", "of": {"nucleus": "197Au"}, "method": {"name": "r²SCAN", "program": "dft", "known_error": "Those of linear gold(I) were 11 to 38% too small, and those of square-planar gold(III) up to 1.9 mm/s off, most of all where the measured one is near zero. These runs use the DFT code's usual PAW data, as the ground state did."}, "notes": ["The hyperfine field rests on the calculated magnetic order, leaves out its orbital and dipolar parts, which can be as large, and isn't given as a value. It has hardly been tested at this nucleus, and may be several times off.", "Spin–orbit coupling is left out, which can move the gradients at and beside Au. In our tests it moved some heavy elements' by next to nothing, and Bi's in Bi₂Se₃ by over half.", "The gradients are those of the magnetic state, whose order, uneven filling of the orbitals or slight distortion can give a site a gradient or an asymmetry that the structure's symmetry forbids.", "Where the asymmetry is near 1, the signs and Vzz's axis say little.", "The remaining notes are on the crystal's structure and ground state.", "r²SCAN puts the magnetic metals Cr, Fe and Co too low in energy beside many of their compounds, so one that has been made can seem unstable, most of all where that element is among its competing phases.", "r²SCAN can give a metal moments that are too large, or that the real one lacks, and can choose the wrong order."], "caution": "The crystal's structure or ground state is in some doubt; see the notes after the results.", "structure": {"cell": {"a": 4.891, "b": 6.295, "c": 6.351, "alpha": 83.28, "beta": 81.8, "gamma": 81.7}, "sites": [["Fe", "2i", 0.1177, 0.3003, 0.4634], ["Pd", "2i", 0.1239, 0.6201, 0.1414], ["Pd", "2i", 0.3745, 0.8766, 0.3812], ["Au", "2i", 0.1191, 0.9637, 0.7832], ["Au", "2i", 0.368, 0.5424, 0.7042], ["Au", "2i", 0.3739, 0.2114, 0.0457]], "relaxed_in": "r²SCAN", "starting_structure": "a calculated one from the Alexandria database"}, "values": {"sites": {"Au1": {"isomer_shift_mm_per_s": null, "quadrupole_splitting_mm_per_s": -0.76, "Vzz_1e21_V_per_m2": -6.94, "asymmetry": 0.41, "Vzz_axis": "at 43° to its shortest bond (to Pd)", "contact_hyperfine_field_T": null}, "Au2": {"isomer_shift_mm_per_s": null, "quadrupole_splitting_mm_per_s": 0.6, "Vzz_1e21_V_per_m2": 4.98, "asymmetry": 0.93, "Vzz_axis": "along its bonds to Au and Fe", "contact_hyperfine_field_T": null}, "Au3": {"isomer_shift_mm_per_s": null, "quadrupole_splitting_mm_per_s": -0.44, "Vzz_1e21_V_per_m2": -3.99, "asymmetry": 0.46, "Vzz_axis": "at 41° to its shortest bond (to Pd)", "contact_hyperfine_field_T": null}}}, "ground_state": {"method": "r²SCAN", "program": "dft", "energy_above_hull_meV_per_atom": 32, "magnetic_order": "antiferromagnetic", "kind_of_order_is_decided_in_this_method": false}, "notes_on_the_results": {"notes": ["The parameters are for atoms at rest. Velocities are for the γ ray of 77.3 keV. The splitting has the sign of eQVzz, for the ground level's tabulated quadrupole moment Q of +547 mb (Stone, IAEA, INDC(NDS)-0833, 2021). A site's number counts its element's sites in the structure's order.", "At Au1 the isomer shift comes out as +1.09 mm/s.", "At Au1 the calculation gives a contact hyperfine field of size 39.7 T.", "At Au2 the isomer shift comes out as +1.24 mm/s.", "At Au2 the calculation gives a contact hyperfine field of size 48.2 T.", "At Au3 the isomer shift comes out as +0.56 mm/s.", "At Au3 the calculation gives a contact hyperfine field of size 29.4 T.", "By Löwdin's projections in the DFT code, Au1's d orbitals hold 9.74 electrons, and dxy + dx²−y² − (dxz + dyz)/2 − dz² is 0.00, with z along the axis of Vzz; Au2's d orbitals hold 9.72 electrons, and dxy + dx²−y² − (dxz + dyz)/2 − dz² is +0.01, with z along the axis of Vzz; Au3's d orbitals hold 9.74 electrons, and dxy + dx²−y² − (dxz + dyz)/2 − dz² is +0.01, with z along the axis of Vzz. These counts move charge from anions to cations, so they compare only between sites with like neighbours, and to about 0.03 electron. A positive imbalance makes Vzz more positive, but uneven p orbitals, which aren't counted, often outweigh it.", "The isomer shift is against a source in Pt, from the density at the nucleus by a straight line that is fitted to the measured shifts of 12 sites. It misses those by nearly a fifth of their range, so the shift isn't given as a value.", "The remaining notes are on the crystal's structure and ground state.", "The magnetic order is undecided, since the lowest states are too close to rank with confidence."]}, "run_times": {"this_property": ["r²SCAN single point with electric field gradients (24 atoms, 560 k-points, spin-polarised): 3.8 min on 60 vCPUs (Intel Xeon).", "r²SCAN single point with electric field gradients on a coarser k-mesh as a check (24 atoms, 240 k-points, spin-polarised): 5.6 min on 16 vCPUs (Intel Xeon).", "r²SCAN single point (24 atoms, 240 k-points, spin-polarised): 2.8 min on 16 vCPUs (AMD EPYC).", "Together these used 6.0 vCPU-hours."]}}